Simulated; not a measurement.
{"film": "Ru", "face": "Ru(10-15)", "precursor": "Ru(Me-amd)2(CO)2", "co_reactants": ["Si2H6"], "abbreviations": {"HMe-amd": "N,N'-dimethylacetamidine, C4H10N2", "Me-amd": "N,N'-dimethylacetamidinate, C4H9N2"}, "about": "A calculated cycle of thermal atomic layer deposition (ALD), in growth on one face of the film itself, so it says nothing of nucleation on another material. Its values are calculated, and use a measurement only where they say so. The precursor and the process may never have been tried, and volatility wasn't calculated. * marks an adsorbed species, (g) a gas and (s) a solid. Formulas show which atoms are joined, and no multiple bonds.", "caveat": "In rev-vdW-DF2's tests of this slab with Cl, CO and an adatom, a finer k-mesh than the energies' moved an energy of adsorption by up to 0.01 eV (0.6%), a wider cell (where the site was the same) by 0.01 eV (0.6%), and more held layers by 0.13 eV (7.0%), where the percentages are of those energies' mean size.", "series": ["Thermal ALD on Ru(10-15) with Si2H6, in which the metal's precursor changes", "Thermal ALD on Ru(10-15) from Ru(Me-amd)2(CO)2, in which the co-reactant changes", "Thermal ALD from Ru(Me-amd)2(CO)2 and Si2H6, in which the film or its face changes"], "conditions": "Ru(Me-amd)2(CO)2 at 10 Pa for 2 s, then Si2H6 at 100 Pa for 10 s, each followed by 5 s in vacuum.", "method": {"slab": "The slab was cut from the crystal at rev-vdW-DF2's lattice (a = 2.711, c = 4.276 Å), and is 7.2 Å thick, with its lowest 50% of atoms held. It has narrow (0001) terraces, between steps of both close-packed sorts.", "dft": "Plane-wave PAW DFT in our DFT code. Each adsorbed fragment and each step was calculated alone on a slab about 11 to 14 Å wide. Learned potentials proposed poses and paths, and rev-vdW-DF2 gave the structures and the adsorbates' harmonic vibrations. r²SCAN+rVV10, optB88-vdW and RPBE are single points on those. optB88-vdW is close kin to rev-vdW-DF2, so their agreement shows little. RPBE has no dispersion, and can leave a molecule unbound on those structures, which acts as a false barrier to its landing, so its kinetics means little for bulky precursors.", "network": "The steps were listed by rule: the loss of each ligand, the scissions of small fragments, chosen transfers of H and of ligands, and the ways to volatile products. A step outside that list may be faster. A metal complex or silane that any of our cycles doses is taken only in the pose in which it lands, even where a step makes it on the face. Some have a form that is lower by 0.2 to about 2 eV, so such a step can be far too slow. A larger ligand breaks down only by the one or two routes that a rough search with the learned potential PET-MAD found easiest, and takes H in one order. That choice matters: for one Ru precursor, adding other cycles' carbon fragments cut the growth 7 to 600 times, and the precursor's own deposition thousands of times.", "rates": "Harmonic transition-state theory, on the adsorbates' own modes less a saddle's lowest, with those under 50 cm⁻¹ raised to that, and ideal gases with their full entropy. There's no tunnelling, and equivalent paths count once. Diffusion and a molecule's landing in its adsorbed state are assumed to have no barrier. An atom joins or leaves a solid, with no barrier, as a bare adatom. On a flat face a lone one usually lies well above the solid, so the last ligand may leave more easily at a real step or island. A metal atom can also do so with one of the face's O, as at a kink, and in a further run with one halogen. Either can give etching, which may or may not be real. Where DFT's layers of a compound film's own elements, or of Al or Zn, gather into islands, atoms also pass straight between those and the solids, which can speed etching as well as growth, though a step's values are a lone adatom's. Other atoms first have to leave theirs.", "simulation": "Our own mean-field rate equations, with 15 sites a nm² and nothing fitted to measurements, ran from the clean face for up to 100 cycles. Residues can go on building up for thousands, so even a growth that isn't marked as still changing may later fall, or stop. By-products never return, one with a metal, Si or B but no C or H leaves no faster than its vapour pressure in that functional allows (where it isn't also a reactant, and the calculated solids and 100 Pa of O2 can make it up; RPBE's is often many powers of ten above the others', and can give false etching), and the face keeps its structure. In a cycle, residues stay on top and block the face, and a solid that their chemical potentials favour is only noted. The precursor was also run by itself, on the steps that all its cycles on this face share, and once more with its metal's carbides, nitrides, oxides and phosphides free to grow and one atomic layer of the film within reach. Any carbon of its own can also become graphite, with no barrier, in a third such run, and in no other. In those three its own O, and its N except on a nitride, are crowded as its other fragments are. No other solid has a surface of its own, so the model can miss the growth of an oxide that ends a real window. The cycles ended sooner only where they repeated exactly, or were very slow to integrate. Any others are marked as still changing if their deposit varied by over 5% plus 0.005 atoms a nm² in the last 30, unless they swing. A swing's mean can depend on the time steps. Si or B that nothing takes up stays adsorbed, so its dose limits itself by assumption. Bare foreign adatoms that are under 1e-20 a site name no solid, unless the face also holds islands of them, or bare carbon chains.", "crowding": "A fragment's binding weakens as in DFT's layers of it, or of one with the same two or more atoms other than H, and steeply beyond the densest, which a small cell can make too sharp for a large ligand. Any other, and NH3, is raised by the layer's spreading pressure times its van der Waals footprint, and if it's volatile by at most its binding. Any attraction in DFT's layers is left out, unless single atoms gather into islands. A gas with a calculated vapour pressure counts as volatile above 1e-4 Pa, a sharp switch that can itself start or stop the growth. Only this cycle's own layers lend their curves, so another cycle on this face may crowd the same fragment differently. A molecule that may lie on top of the layer takes almost no room, so one that evaporates slowly can pile up past a layer. A metal complex's saddle is raised as its reactants are, and any other by the mean of its two sides. There are no hydrogen bonds between unlike species, so NH3 and H2O are hindered too much. In 5678 of our rev-vdW-DF2 calculations of a fragment or a saddle in a layer of another, made after this rule was chosen, the mean rise was 0.52 eV, and 0.80 eV by this rule, whose mean error was 0.50 eV (77% of the rises' mean size). 40% of those layers were of O, CO, Cl or F, and 75% on pure metals. A full layer can jam, since a step's products need their whole size in it, which can give a false lack of growth. Growth can be very sensitive to those sizes: making one residue 7% smaller cut one cycle's a hundredfold, and giving fragments that differ only in H their own sizes, in place of one, moved some onsets by over 200 K, in several functionals alike. The model also assumes that H crowds only H, that bare metal atoms crowd only each other, that a co-reactant's own O, N, halogen, Si, B, Al or Zn species crowd only each other (but for O beside a halide or oxide precursor), and that all the rest crowd each other. In DFT's layers those groups do crowd each other. The assumption stands in for a real layer's defects and for reactions on top of it, so the groups' amounts can add up to more than a real face holds. One further run has a single group. Where a layer was calculated in two cells, and its lone fragment binds more strongly in the wider one than in the narrower, that gain is left out, as is any smaller repulsion."}, "checks_against_measurements": ["This model missed our pass mark against published processes (70% of each outcome right, and temperatures within 50 K, better than guessing their median and 75% in order). So did an earlier version, whose cases guided its changes. It ran at its own doses, on flat faces, and is fitted to no case, but wasn't built blind to any. Growth counted, self-limited or not, at any temperature that the paper tried, unless one foreign solid stayed favoured. The figures are rev-vdW-DF2's. Its new cases are too few for a pass. Of 6 processes that grew the metal, it grew it in 3, but all of those are just old cases with one more dose. In 6 that grew an oxide or a nitride, it grew no metal, but nothing else either. For 7 precursors, its temperatures of decomposition were a mean 219 K from the published ones (42% of the absolute temperature; +162 K with its sign), or 120 K (23%; +40 K) if their carbon can become graphite, against 85 K for guessing their median. Many of the published ones are only upper bounds, and one is disputed. On the old cases, which are no test of the changes, it grew the metal in 19 of the 24 that did (RPBE in 4, and rev-vdW-DF2 in 2 if every adsorbate crowds every other), and wrongly in 3 of the 11 that didn't. It was off by 78 K (16%; +58 K) in 18 lowest reported temperatures of growth, against 47 K for guessing, and by 267 K (50%; +255 K) in 8 of decomposition, or 126 K (24%; +37 K) with graphite, against 86 K. Temperatures outside 50 to 650 °C count as those ends, and without graphite 9 of the 15 precursors didn't decompose below 650 °C. Most of the processes that grew the metal burn the ligands of Ru, Rh or Ir, and none confirms the model's growth from a chloride, or of a silicide or an aluminide.", "Against the tabulated enthalpies of 26 whole reactions of 12 precursors (halides, carbonyls and RuO₄), for each molecule of precursor, the mean absolute error was 1.57 eV (47% of the mean size) in rev-vdW-DF2, 1.59 (47%) in r²SCAN+rVV10, 1.94 (57%) in optB88-vdW and 1.76 (52%) in RPBE. Every one was too far uphill in every method, so the methods' spread doesn't show this error. VASP repeated three of them in all but RPBE, and was a further 0.05 to 0.36 eV uphill (2% to 13% of the error). In rev-vdW-DF2, 93 differences between them of over 0.3 eV (5.1 on average) were 15% off, and 95% had the right sign. So rev-vdW-DF2 missed our pass mark (0.5 eV and 15%). For 3 that burn two precursors' ligands, the mean absolute error was 5.53 eV (8.9% of the mean size) in rev-vdW-DF2, 4.46 (7.1%) in r²SCAN+rVV10, 5.67 (9.1%) in optB88-vdW and 4.88 (7.8%) in RPBE. So rev-vdW-DF2 missed our pass mark (the same).", "Against 15 barriers of small molecules on Ru, Rh, Ir and NiAl, derived from measurements (three are those of functionals that match molecular beams, one of them RPBE), the mean absolute error was 0.41 eV (46% of the mean size) in rev-vdW-DF2, 0.50 (55%) in r²SCAN+rVV10, 0.35 (39%) in optB88-vdW and 0.16 (18%) in RPBE. On average rev-vdW-DF2 put the 7 from the gas 0.56 eV (77%) too low, the 5 splittings on the surface 0.29 eV (31%) too low and the 3 recombinations 0.28 eV (22%) too high. In rev-vdW-DF2, 29 differences between them of over 0.2 eV (0.87 on average) were 58% off, and 86% had the right sign. So rev-vdW-DF2 missed our pass mark (0.2 eV and 25%, with differences under 50% off and 85% right in sign). RPBE met it. Trends between faces are barely tested. No measured case had a halogen, a precursor or a large ligand, or was on Mo or a silicide.", "Against 9 binding energies of H, O and small molecules on Ru, Rh and Ir, derived from measurements, the mean absolute error was 0.33 eV (29% of the mean size) in rev-vdW-DF2, 0.49 (43%) in r²SCAN+rVV10, 0.33 (29%) in optB88-vdW and 0.29 (25%) in RPBE. In rev-vdW-DF2, all of them were too strong. RPBE's error is mostly that of NH₃ and two alkanes, which it binds too weakly or not at all. In rev-vdW-DF2, 7 differences between them of over 0.2 eV (0.61 on average) were 25% off, and 100% had the right sign. So rev-vdW-DF2 missed our pass mark (0.2 eV and 25%, with differences under 50% off and 85% right in sign). Trends between faces are barely tested. No measured case had a halogen, a precursor or a large ligand, or was on Mo or a compound."], "this_network": {"fragments": 90, "steps": {"with a saddle": 136, "with no saddle on their lowest proposed path": 2, "with an estimated top": 1, "dropped, since a fragment of theirs falls apart by itself": 3}, "layers": 20}, "how_steps_are_given": "Each functional's list is the reaction energy and the barrier (electronic, in eV), and log10 of the rate constant per second at 200, 300 and 400 °C. All are for the bare face, and count from reactants that lie apart, so crowding changes them. A rate is the constant times each reactant's coverage, and a landing's is for one site at its dose's pressure. The bonds and the prefactor are rev-vdW-DF2's, and the prefactor goes with the electronic barrier at 300 °C. The lists of fastest steps rank only scissions, chosen transfers and desorption, and not additions or most other reverse steps, which may be faster.", "cycle": {"simulation": "rev-vdW-DF2's at 125 °C", "outcome": "unlimited growth, with solid Si3N4 favoured", "its last cycle's balance for each Ru atom, to two figures, without traces but with side reactions, which an endless supply of gas can make huge": "Ru(Me-amd)2(CO)2(g) → Ru(s) + 1.9 CH3NC(CH3)NCH2(g) + 0.18 HCN(g) + 2 CO(g) + 1.2 H2(g)", "doubt": "For its gases to leave at 125 °C, the model's crowding has to weaken their binding: CH3NC(CH3)NCH2's by at least 2.1 eV. On a real face they may stay, or react in another way.", "route": "One closed route along that cycle's net flows, for one unit of Ru. Others run beside it, so its net reaction needn't be the balance. On balance this route takes up no Si2H6.", "net": {"reaction": "Ru(Me-amd)2(CO)2(g) → Ru(s) + 2 CH3NC(CH3)NCH2(g) + 2 CO(g) + H2(g)", "electronic energy, and free energy at 200, 300 and 400 °C with each gas at 1 bar, in eV": {"rev-vdW-DF2": [4.64, 1.37, 0.79, 0.21], "r²SCAN+rVV10": [5.06, 1.79, 1.21, 0.63], "optB88-vdW": [4.64, 1.37, 0.79, 0.21], "RPBE": [3.76, 0.49, -0.09, -0.67]}, "agreement": "The functionals disagree on the sign at 300 °C, where they differ by up to 1.30 eV, or 181% of its mean size.", "by_other_methods": {"about": "Enthalpy at 298 K, partly from measurement. The gases and the solid's free atoms are in each method, in Gaussians, with rev-vdW-DF2's vibrations. The atoms condense by their elements' measured enthalpies of sublimation (CRC Handbook, 2000), and a compound forms from its elements in rev-vdW-DF2. It has no spin–orbit coupling, whose lowering of a heavy atom would put deposition further downhill. No rate or simulation uses it. Against the tabulated enthalpies of 12 reductions of gaseous halides and oxides by H₂, the mean absolute error was 0.46 eV (20% of the mean size) in ωB97M-V, 0.55 (23%) in ωB97M(2) and 0.35 (15%) in CCSD(T). So ωB97M-V missed our pass mark (0.5 eV and 15%). On the 26 reactions by which the slabs' methods were checked, the mean absolute error was 0.72 eV (21% of the mean size) in ωB97M-V, 0.85 (25%) in ωB97M(2) and 0.32 (9.4%) in CCSD(T). On the 3 that burn ligands, the mean absolute error was 1.68 eV (2.7% of the mean size) in ωB97M-V, 1.68 (2.7%) in ωB97M(2) and 0.32 (2.1%) in CCSD(T) (on the 1 that gave a value). No scored case had Rh or Ir.", "enthalpy_at_25_°C_eV": {"CCSD(T)": 3.5, "ωB97M-V": 3.1, "ωB97M(2)": 3.92}}}, "doses": [{"dose": "Ru(Me-amd)2(CO)2", "sum": "Ru(Me-amd)2(CO)2(g) → Ru(s) + 2 CH3NC(CH3)NCH2(g) + 2 CO(g) + H2(g)", "steps": [{"step": "Ru(Me-amd)2(CO)2(g) → Ru(Me-amd)2(CO)2*", "rev-vdW-DF2": [-5.67, 0.0, 3.6, 3.6, 3.6], "r²SCAN+rVV10": [-6.44, 0.0, 3.6, 3.6, 3.6], "optB88-vdW": [-5.54, 0.0, 3.6, 3.6, 3.6], "RPBE": [-1.88, 0.0, 3.6, 3.6, 3.6]}, {"step": "Ru(Me-amd)2(CO)2* → Ru(Me-amd)(CO)2* + Me-amd*", "rev-vdW-DF2": [-1.55, 0.14, 11.5, 11.8, 12.0], "r²SCAN+rVV10": [-1.64, 0.12, 11.8, 12.0, 12.2], "optB88-vdW": [-1.56, 0.08, 12.2, 12.4, 12.5], "RPBE": [-2.07, 0.04, 12.5, 12.6, 12.7], "bonds_at_the_saddle": "Ru–N 2.56 Å", "log10_prefactor": 13.0}, {"step": "Ru(Me-amd)(CO)2* → Ru(CO)2* + Me-amd*", "rev-vdW-DF2": [-0.21, 0.22, 10.8, 11.2, 11.5], "r²SCAN+rVV10": [-0.23, 0.24, 10.6, 11.1, 11.4], "optB88-vdW": [-0.19, 0.16, 11.5, 11.8, 12.0], "RPBE": [-0.59, 0.0, 13.0, 13.1, 13.1], "bonds_at_the_saddle": "Ru–N 2.76 Å", "log10_prefactor": 13.2}, {"step": "Me-amd* → CH3NC(CH3)NCH2* + H*", "times": "2", "rev-vdW-DF2": [-0.16, 0.67, 7.3, 8.3, 9.0], "r²SCAN+rVV10": [-0.19, 0.7, 7.0, 8.1, 8.8], "optB88-vdW": [-0.1, 0.77, 6.3, 7.5, 8.3], "RPBE": [-0.09, 0.85, 5.5, 6.8, 7.7], "bonds_at_the_saddle": "C–H 1.54 Å", "log10_prefactor": 14.2}, {"step": "CH3NC(CH3)NCH2* → CH3NC(CH3)NCH2(g)", "times": "2", "rev-vdW-DF2": [3.74, 3.74, -20.5, -13.6, -8.9], "r²SCAN+rVV10": [4.12, 4.12, -24.5, -17.0, -11.7], "optB88-vdW": [3.71, 3.71, -20.1, -13.4, -8.6], "RPBE": [2.32, 2.32, -5.3, -1.1, 1.8], "log10_prefactor": 19.2}, {"step": "Ru(CO)2* → Ru(CO)* + CO*", "rev-vdW-DF2": [-0.23, 0.05, 11.8, 12.0, 12.0], "r²SCAN+rVV10": [-0.3, 0.03, 12.1, 12.2, 12.2], "optB88-vdW": [-0.16, 0.02, 12.1, 12.2, 12.2], "RPBE": [0.05, 0.05, 11.8, 11.9, 12.0], "bonds_at_the_saddle": "Ru–C 2.24 Å", "log10_prefactor": 12.4}, {"step": "Ru(CO)* → Ru* + CO*", "rev-vdW-DF2": [-0.05, 0.19, 10.5, 10.8, 11.1], "r²SCAN+rVV10": [-0.1, 0.19, 10.5, 10.8, 11.1], "optB88-vdW": [-0.01, 0.19, 10.5, 10.9, 11.1], "RPBE": [0.27, 0.27, 9.6, 10.1, 10.5], "bonds_at_the_saddle": "Ru–O 2.94 Å", "log10_prefactor": 12.5}, {"step": "CO* → CO(g)", "times": "2", "rev-vdW-DF2": [2.17, 2.17, -6.0, -2.1, 0.7], "r²SCAN+rVV10": [2.4, 2.4, -8.5, -4.1, -1.1], "optB88-vdW": [2.03, 2.03, -4.6, -0.9, 1.7], "RPBE": [1.42, 1.42, 2.0, 4.5, 6.3], "log10_prefactor": 17.0}, {"step": "2 H* → H2*, with no saddle by assumption", "note": "Many starts of H2* fell apart as they relaxed on the learned potential PET-MAD, so the simulation lets it split and rejoin with no saddle, beside any path that has one. DFT didn't test that.", "reaction_energy_eV": {"rev-vdW-DF2": 0.68, "r²SCAN+rVV10": 0.75, "optB88-vdW": 0.67, "RPBE": 0.64}}, {"step": "H2* → H2(g)", "rev-vdW-DF2": [0.61, 0.61, 7.9, 9.0, 9.7], "r²SCAN+rVV10": [0.76, 0.76, 6.3, 7.6, 8.5], "optB88-vdW": [0.55, 0.55, 8.5, 9.5, 10.1], "RPBE": [0.41, 0.41, 10.0, 10.7, 11.1], "log10_prefactor": 14.3}, {"step": "Ru* → Ru(s)", "reaction_energy_eV": {"rev-vdW-DF2": -0.42, "r²SCAN+rVV10": -0.42, "optB88-vdW": -0.39, "RPBE": -0.36}}]}]}, "competing_reactions": {"fastest_steps_of_each_reactant_and_ligand": {"Ru(Me-amd)2(CO)2*": [{"step": "Ru(Me-amd)2(CO)2* → Ru(Me-amd)(CO)2* + Me-amd*", "values": "as above"}, {"step": "Ru(Me-amd)2(CO)2* → Ru(Me-amd)2(CO)* + CO*", "note": "Its top is the highest of several saddles.", "rev-vdW-DF2": [-1.06, 0.45, 8.1, 8.9, 9.5], "r²SCAN+rVV10": [-1.11, 0.54, 7.1, 8.1, 8.8], "optB88-vdW": [-1.07, 0.48, 7.8, 8.7, 9.3], "RPBE": [-1.18, 0.49, 7.6, 8.5, 9.2], "bonds_at_the_saddle": "Ru–C 3.23 Å", "log10_prefactor": 12.9}, {"step": "Ru(Me-amd)2(CO)2* → Ru(CH3NC(CH3)NCH2)(Me-amd)(CO)2* + H*", "note": "Its top is the highest of several saddles.", "rev-vdW-DF2": [-0.29, 0.73, 7.2, 8.3, 9.1], "r²SCAN+rVV10": [-0.34, 0.82, 6.3, 7.6, 8.5], "optB88-vdW": [-0.24, 0.87, 5.8, 7.1, 8.1], "RPBE": [-0.15, 0.93, 5.2, 6.6, 7.7], "bonds_at_the_saddle": "C–H 1.58 Å", "log10_prefactor": 14.8}, {"step": "Ru(Me-amd)2(CO)2* → Ru(Me-amd)2(CO)2(g)", "rev-vdW-DF2": [5.67, 5.67, -35.4, -24.9, -17.5], "r²SCAN+rVV10": [6.44, 6.44, -43.6, -31.6, -23.3], "optB88-vdW": [5.54, 5.54, -34.1, -23.8, -16.6], "RPBE": [1.88, 1.88, 4.9, 8.4, 10.8], "log10_prefactor": 25.0}], "Me-amd*": [{"step": "Me-amd* → CH3NC(CH3)NCH2* + H*", "values": "as above"}], "CO*": [{"step": "CO* → C* + O*", "rev-vdW-DF2": [-0.33, 0.89, 3.5, 5.1, 6.2], "r²SCAN+rVV10": [-0.4, 0.94, 3.0, 4.7, 5.9], "optB88-vdW": [-0.28, 0.9, 3.3, 5.0, 6.1], "RPBE": [-0.35, 0.93, 3.1, 4.8, 6.0], "bonds_at_the_saddle": "C–O 1.93 Å", "log10_prefactor": 13.0}, {"step": "CO* → CO(g)", "values": "as above"}]}, "the_precursor_alone": {"about": "One dose and purge of the precursor on the clean face at 400 °C, in rev-vdW-DF2's simulation.", "gases_given_off_less_taken_up_per_nm2": {"H2(g)": 35, "CO(g)": 20, "HCN(g)": 17, "CH3NC(CH3)NCH2(g)": 11, "Ru(Me-amd)2(CO)2(g)": -9.9, "N2(g)": 0.1, "CO2(g)": 0.014}, "left_on_each_nm2": {"C2*": 8.6}, "doubt": "For its gases to leave at 400 °C, the model's crowding has to weaken their binding: CH3NC(CH3)NCH2's by at least 1.1 eV. On a real face they may stay, or react in another way.", "one_of_its_routes": "Ru(Me-amd)2(CO)2(g) → Ru(s) + 2 CH3NC(CH3)NCH2(g) + 2 CO(g) + H2(g)", "steps": [{"step": "Ru(Me-amd)2(CO)2(g) → Ru(Me-amd)2(CO)2*", "values": "as above"}, {"step": "Ru(Me-amd)2(CO)2* → Ru(Me-amd)(CO)2* + Me-amd*", "values": "as above"}, {"step": "Ru(Me-amd)(CO)2* → Ru(Me-amd)(CO)* + CO*", "rev-vdW-DF2": [-0.17, 0.08, 12.0, 12.2, 12.3], "r²SCAN+rVV10": [-0.22, 0.09, 11.8, 12.0, 12.2], "optB88-vdW": [-0.1, 0.04, 12.4, 12.5, 12.6], "RPBE": [-0.2, 0.0, 13.0, 13.1, 13.1], "bonds_at_the_saddle": "Ru–C 2.26 Å", "log10_prefactor": 12.9}, {"step": "Ru(Me-amd)(CO)* → Ru(Me-amd)* + CO*", "rev-vdW-DF2": [-0.17, 0.15, 11.4, 11.6, 11.8], "r²SCAN+rVV10": [-0.23, 0.21, 10.7, 11.1, 11.4], "optB88-vdW": [-0.09, 0.1, 11.9, 12.1, 12.2], "RPBE": [0.1, 0.1, 11.6, 11.8, 12.0], "bonds_at_the_saddle": "Ru–C 2.36 Å", "log10_prefactor": 12.9}, {"step": "Ru(Me-amd)* → Ru* + Me-amd*", "note": "Its lowest proposed path had no saddle. Any further barrier is the height of a pose on that path over the lowest one.", "rev-vdW-DF2": [-0.16, 0.25, 11.0, 11.6, 12.0], "r²SCAN+rVV10": [-0.18, 0.3, 10.6, 11.2, 11.6], "optB88-vdW": [-0.17, 0.22, 11.4, 11.8, 12.2], "RPBE": [-0.17, 0.13, 12.4, 12.7, 12.9], "log10_prefactor": 13.8}, {"step": "Me-amd* → CH3NC(CH3)NCH2* + H*", "times": "2", "values": "as above"}, {"step": "CH3NC(CH3)NCH2* → CH3NC(CH3)NCH2(g)", "times": "2", "values": "as above"}, {"step": "CO* → CO(g)", "times": "2", "values": "as above"}, {"step": "2 H* → H2*, with no saddle by assumption", "values": "as above"}, {"step": "H2* → H2(g)", "values": "as above"}, {"step": "Ru* → Ru(s)", "values": "as above"}]}, "by_thermodynamics": {"about": "Each reactant's most favourable overall reaction by itself or with the film, whatever its rate, among the calculated solids and this network's gases, by rev-vdW-DF2's free energy at 300 °C.", "Ru(Me-amd)2(CO)2": {"reaction": "Ru(Me-amd)2(CO)2(g) → Ru(s) + 9/2 C(s) + CO2(g) + 2 N2(g) + 9/2 CH4(g)", "electronic energy, and free energy at 200, 300 and 400 °C with each gas at 1 bar, in eV": {"rev-vdW-DF2": [-3.36, -7.7, -8.5, -9.28], "r²SCAN+rVV10": [-3.4, -7.74, -8.54, -9.33], "optB88-vdW": [-3.38, -7.72, -8.52, -9.3], "RPBE": [-4.24, -8.58, -9.38, -10.17]}, "agreement": "The functionals agree on the sign at 300 °C, where they differ by up to 0.88 eV, or 10% of its mean size."}, "Si2H6": {"reaction": "2 Ru(s) + Si2H6(g) → 2 RuSi(s) + 3 H2(g)", "electronic energy, and free energy at 200, 300 and 400 °C with each gas at 1 bar, in eV": {"rev-vdW-DF2": [-2.89, -3.89, -4.07, -4.26], "r²SCAN+rVV10": [-3.13, -4.13, -4.31, -4.5], "optB88-vdW": [-2.43, -3.43, -3.61, -3.8], "RPBE": [-2.54, -3.54, -3.72, -3.91]}, "agreement": "The functionals agree on the sign at 300 °C, where they differ by up to 0.70 eV, or 18% of its mean size."}}, "decomposition_in_the_gas": {"method": "Single points in Gaussian bases in our DFT code, on PBE0-D3(BJ) structures, for the single steps that a search with the learned potential OrbMol-v2 found likeliest. Saddles have transition-state theory's rates, and bonds that break without one a ceiling, from rejoining at every collision. The rates are for 10 Pa of the vapour in 100 Pa of N2, and are forward ones alone, so less is lost where the products rejoin. Surfaces, chains and routes of several steps aren't counted, and can be far faster. Against 5 measured rates of silanes' and aluminium alkyls' eliminations at high pressure, the rates were off by a mean factor of 18.1 in ωB97M-V, 19.8 in PBE0-D3(BJ) and 86.0 in r²SCAN-D4. As free-energy barriers, in ωB97M-V, 8 differences between them of over 0.2 eV (0.68 on average) were 29% off, and 100% had the right sign. So ωB97M-V missed our pass mark (tenfold, with differences under 50% off and 85% right in sign). No transition metal's rate was checked, nor the slowing at low pressure. These rates aren't in the simulation.", "Ru(Me-amd)2(CO)2": {"fastest_at_400_°C": "Ru(Me-amd)2(CO)2 → Ru(Me-amd)2(CO) + CO", "log10 of a ceiling on the calculated channels' forward rate per second at 200, 300 and 400 °C": {"ωB97M-V": [0.5, 3.6, 5.7], "PBE0-D3(BJ)": [-1.7, 1.6, 4.0], "r²SCAN-D4": [-1.7, 2.1, 3.8], "ωB97M(2)": [-1.5, 2.0, 4.4], "CCSD(T)": [-0.5, 2.7, 5.0]}}, "Si2H6": {"fastest_at_400_°C": "Si2H6 → SiH4 + SiH2", "doubts": ["Some of these results are doubtful; see the notes after them."], "log10 of the calculated channels' forward rate per second at 200, 300 and 400 °C": {"ωB97M-V": [-7.6, -3.8, -1.2], "PBE0-D3(BJ)": [-9.8, -5.4, -2.5], "r²SCAN-D4": [-9.9, -5.5, -2.6], "ωB97M(2)": [-8.0, -4.1, -1.5], "CCSD(T)": [-8.0, -4.1, -1.5]}, "notes_on_the_results": {"doubts": ["This molecule is one of the check's. At 327 °C and high pressure, ωB97M-V's rate for single molecules is 25 times too fast."]}}}}, "simulated_growth": {"about": "Simulated every 25 °C. Growth is the metal's atoms a nm² in the last cycle, and counts from 0.15. It's unlimited, as in chemical vapour deposition, if it's over 30 or if a dose of the precursor by itself still deposits over a quarter as much after 200 to 1,900 s of it, on the shared steps, which lack any traps or routes that this cycle's add. That deposit may then still be changing, by tenfold or more. What one reactant deposits otherwise is named at about that share, and etching is a net loss of the metal. Such rates assume an endless supply of gas. Self-limited growth needn't be saturated, since the cycle may clear the residues that stop a reactant by itself. A window is where growth is self-limited, the metal's share of the deposit is within 9 at.% of the film's, the precursor doesn't go on depositing with its residues, and no foreign solid is named. One is named only if it's favoured at the end of every dose (in unlimited growth, of the precursor's), among the elements and the incomplete set of compounds, nearly all binary, that were calculated. The face also has to hold over one atom a nm² of each of its foreign elements, even if only in whole ligands, so a solid may be favoured within a window too. Of several, the one that gains most for each of its atoms is named, though another may be more stable. Where the cycles swing, and no solid passes that test in all of them, one that passes it in over half of them is named. All four functionals put every checked deposition from a halide, a carbonyl or RuO4 too far uphill, by about half of its enthalpy's mean size, so a lack of growth, or etching, may be false even where they agree.", "doubt": "In the model all sites are alike, and each fragment and top has the best place that was found, so on this face every site can act as the step's edge, and the terraces have no paths of their own. As the precursor lands, a ligand already lets go of much of its hold on the metal, so its binding includes that, and its first barriers aren't those of the whole molecule. Whether a search finds such a form is partly chance, and can make similar precursors' binding differ by over 2 eV. The precursor's carbon has no sink in the model's main runs, so any that stays shuts the face, and limits the growth by assumption. A lack of deposition by the precursor alone, or a window's upper end, is therefore no sign that it's stable. In the other limit, if its carbon can also become graphite with no barrier, which may be too easy, the precursor alone first goes on depositing at 125 °C in rev-vdW-DF2. Only bare C atoms and chains become graphite, so any other fragments can jam the face, and delay that by over 100 K. Growth counts as self-limited at 100 to 125 °C in optB88-vdW; 300 to 325 °C in RPBE, though it's unlimited at a lower temperature. Only thresholds tell the two apart, so it may still rise in step with the dose. At 100 to 125 °C in optB88-vdW the cycles don't settle, but swing, and their mean is given. Such swings need the model's uniform layer, and may not be real. Near or below the simulated amounts of Si*, DFT's layers rebuild the face or react, so their saturation is unsure, and a real face may go on reacting.", "rev-vdW-DF2": {"outcomes": {"50 to 100 °C": "no growth of Ru, with solid Si3N4 favoured", "125 °C": "unlimited growth, with solid Si3N4 favoured", "150 to 650 °C": "no growth of Ru, with solid Ru2Si3 favoured"}, "°C": [100, 150, 200, 250, 300, 350, 400], "Ru in a cycle": [0.14, 0.059, 0, 0.0061, 0.012, 0.015, 0.027], "Ru from the precursor alone, with no sink for its carbon": [0.029, 0.012, 0.0051, 0.007, 0.012, 0.015, 0.028], "Ru from the precursor alone, if its residues can form solids, and its carbon graphite, with no barrier": [0.067, 5.2, 15, 44, 110, 280, 640], "still_changing_in_the_last_cycle": "100 to 150 and 375 to 650 °C", "earlier_cycles_that_did_grow_where_the_last_doesn't,_if_ten_or_more": {"50 °C": 19, "100 °C": 87, "150 °C": 75, "175 °C": 34, "200 °C": 19, "225 °C": 11, "375 °C": 12, "400 °C": 13}, "C left in broken ligands by its first dose": [10, 11, 12, 16, 17, 17, 17], "at_100_°C_where_the_cycles_give_no_growth": {"left_on_each_nm2": {"Si*": 21, "CHCNC*": 3.1, "H*": 3.1, "CN*": 0.98}, "most_limiting_step": "CH3NC(CH3)NCH2* → CH3NC(CH3)NCH2(g), in the dose and purge of Ru(Me-amd)2(CO)2. Its barrier on the bare face is 3.74 eV. Made ten times faster both ways, it raises the growth a few cycles later from 0.13 to 0.75, the most of 15 tried that pile up no residue. Over the last 20 of 200 more cycles the mean growth is 0.61 with that haste, and 0.082 without."}}, "r²SCAN+rVV10": {"outcomes": {"50 to 150 °C": "no growth of Ru, with solid Si3N4 favoured", "175 to 650 °C": "no growth of Ru, with solid Ru2Si3 favoured"}, "°C": [100, 150, 200, 250, 300, 350, 400], "Ru in a cycle": [0.0082, 0.062, 0, 0, 0, 0, 0], "Ru from the precursor alone, with no sink for its carbon": [0, 0.027, 0.0097, 0, 0, 0, 0], "Ru from the precursor alone, if its residues can form solids, and its carbon graphite, with no barrier": [0, 0.17, 13, 38, 130, 350, 860], "still_changing_in_the_last_cycle": "150 to 175 °C", "earlier_cycles_that_did_grow_where_the_last_doesn't,_if_ten_or_more": {"175 °C": 41, "200 °C": 21, "225 °C": 11}, "C left in broken ligands by its first dose": [10, 11, 12, 17, 18, 18, 18], "at_400_°C_where_the_cycles_give_no_growth": {"left_on_each_nm2": {"Si*": 23, "C2*": 8.9}, "most_limiting_step": "None was confirmed. Making Ru(Me-amd)2(CO)2* → Ru(Me-amd)(CO)2* + Me-amd* ten times faster both ways raises the growth a few cycles later from 0.0037 to 0.026, the most of 14 tried that pile up no residue, but that gain fades. Over the last 20 of 200 more cycles the mean growth is 0.0034 with that haste, and 0.0015 without. No other step was followed so long."}}, "optB88-vdW": {"outcomes": {"50 °C": "unlimited growth, with solid SiO2 favoured", "75 °C": "no growth of Ru, with solid Si3N4 favoured", "100 to 125 °C": "self-limited growth, with solid Si3N4 favoured", "150 to 650 °C": "no growth of Ru, with solid Ru2Si3 favoured"}, "°C": [100, 150, 200, 250, 300, 350, 400], "Ru in a cycle": [0.54, 0.012, 0.016, 0.035, 0.037, 0.035, 0.082], "Ru from the precursor alone, with no sink for its carbon": [0, 0, 0.017, 0.017, 0.023, 0.023, 0.029], "Ru from the precursor alone, if its residues can form solids, and its carbon graphite, with no barrier": [0, 0, 110, 700, 3100, 8400, 18000], "still_changing_in_the_last_cycle": "50 to 75 and 225 to 650 °C", "earlier_cycles_that_did_grow_where_the_last_doesn't,_if_ten_or_more": {"75 °C": 80, "150 °C": 22, "175 °C": 14, "200 °C": 11, "225 °C": 13, "250 °C": 12, "275 °C": 11, "300 °C": 10, "325 °C": 12, "350 °C": 21, "375 °C": 38, "400 °C": 40}, "where_the_layer_swings_from_cycle_to_cycle_so_that_the_last_ones'_mean_is_given": "100 to 125 °C", "C left in broken ligands by its first dose": [10, 14, 17, 18, 18, 17, 17]}, "RPBE": {"outcomes": {"50 to 100 °C": "no growth of Ru, with solid Ru2Si3 favoured", "125 to 275 °C": "unlimited growth, with solid Ru2Si3 favoured", "300 to 325 °C": "self-limited growth, with solid Ru2Si3 favoured", "350 to 425 °C": "unlimited growth, with solid Ru2Si3 favoured", "450 to 650 °C": "no growth of Ru, with solid Ru2Si3 favoured"}, "°C": [100, 150, 200, 250, 300, 350, 400], "Ru in a cycle": [0.062, 0.32, 2.6, 5.4, 0.79, 0.47, 0.28], "Ru from the precursor alone, with no sink for its carbon": [0.059, 0.75, 1.9, 1.9, 0.2, 0.12, 0.086], "Ru from the precursor alone, if its residues can form solids, and its carbon graphite, with no barrier": [0.06, 1.4, 5.0, 21, 9.0, 0.61, 0.086], "still_changing_in_the_last_cycle": "150 to 200 and 250 to 650 °C", "C left in broken ligands by its first dose": [12, 11, 3.8, 3.9, 4.1, 4.6, 6.7], "at_100_°C_where_the_cycles_give_no_growth": {"left_on_each_nm2": {"Si*": 19, "Ru(CH3NC(CH3)NCH2)*": 2.9, "CN*": 0.056, "H*": 0.054}, "most_limiting_step": "Ru(CH3NC(CH3)NCH2)* → Ru* + CH3NC(CH3)NCH2*, in the dose and purge of Ru(Me-amd)2(CO)2. Its barrier on the bare face is 1.08 eV. Made ten times faster both ways, it raises the growth a few cycles later from 0.062 to 0.33, the most of 10 tried that pile up no residue. Over the last 20 of 200 more cycles the mean growth is 0.32 with that haste, and 0.064 without. It makes a bare adatom, which real growth may not need."}}, "rev-vdW-DF2, if every adsorbate crowds every other": {"50 °C": "no growth of Ru, with solid C favoured", "75 °C": "no growth of Ru, with solid Ru2Si3 favoured", "100 °C": "no growth of Ru, with solid RuSi favoured", "125 °C": "no growth of Ru, with solid C favoured", "150 °C": "no growth of Ru, with solid Si3N4 favoured", "175 to 650 °C": "no growth of Ru, with solid Ru2Si3 favoured"}}, "one_simulated_cycle": {"about": "Cycle 100 of rev-vdW-DF2's simulation at 125 °C, on each nm². Only the largest amounts are given.", "doses": [{"dose": "Ru(Me-amd)2(CO)2", "gases_given_off_less_taken_up": {"CO(g)": 0.66, "CH3NC(CH3)NCH2(g)": 0.63, "Ru(Me-amd)2(CO)2(g)": -0.33, "H2(g)": 0.15, "HCN(g)": 0.039}, "left_after_its_purge": {"Si*": 21, "C2*": 6.5, "H*": 2.3, "CN*": 0.83, "CHCNC*": 0.61}}, {"dose": "Si2H6", "gases_given_off_less_taken_up": {"H2(g)": 0.23, "HCN(g)": 0.02}, "left_after_its_purge": {"Si*": 21, "C2*": 6.5, "H*": 1.8, "CN*": 0.83, "CHCNC*": 0.6}}], "atoms_still_piling_up_in_each_cycle": {"C": 0.025}}, "simulated_window_up_to_400_°C": {"rev-vdW-DF2": "none", "r²SCAN+rVV10": "none", "optB88-vdW": "none", "RPBE": "none", "agreement": "No functional has one.", "rev-vdW-DF2, if every adsorbate crowds every other": "none", "self-limited growth, without the window's other conditions": {"rev-vdW-DF2": "none", "r²SCAN+rVV10": "none", "optB88-vdW": "100 to 125 °C", "RPBE": "300 to 325 °C"}}}